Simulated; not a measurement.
{"formula": "Y3Al11", "space_group": "Immm", "property": "optical response and colour of a metal", "method": {"name": "r²SCAN", "program": "dft", "known_error": "In our tests on 21 metals, its reflectance near 633 nm missed the measured one by 4 percentage points in the median, but by 19 to 28 in copper, TiN and AuAl₂, and in an earlier test by 38 in VN."}, "notes": ["The spectrum is that of independent particles, without local fields or spin–orbit coupling. The free electrons' damping isn't calculated, but taken as 0.1 eV. The transitions between bands are smeared by 0.1 eV, and their lifetimes, which would smooth peaks and dips, are left out.", "A reflectance is a flat surface's at normal incidence, and the colour is that of its mirror reflection in daylight. They and ε are means over polarisations. The film is free-standing and has that mean ε, and the sunlight is AM1.5G. The sphere is far smaller than the wavelength, and a value for a range is a mean over photon energy. The dip is the lowest clear local minimum from 390 to 750 nm, and its place is only rough.", "The lowest plasmon is taken as the first energy at which ε₁ rises through zero with an ε₂ under 2, or under 5 if that zero is sharp. The strongest peak of energy loss can lie far higher. Over 8 eV ε₁ often grazes zero, so the plasmon can be many eV wide, and another zero could have counted. Its energy hasn't been tested against measurement."], "values": {"unscreened_plasma_energy_of_free_electrons_eV": 4.03, "least_unscreened_plasma_energy_over_polarisations_eV": 3.8, "polarisation_of_plasmon_and_onset": "along a", "lowest_plasmon_eV": 14.56, "interband_onset_eV": null, "reflectance_percent": {"450 nm": 65, "550 nm": 65, "633 nm": 65, "650 nm": 65}, "permittivity_at_633_nm": {"ε1": -7.0, "ε2": 33}, "dip_in_reflectance": {"wavelength_nm": 470, "reflectance_percent": 64}, "interband_ε2": {"0.5 eV": 102, "0.75 eV": 72, "1 eV": 55, "1.25 eV": 44, "1.5 eV": 37, "2 eV": 32, "3 eV": 19, "5 eV": 5.5}, "plasmonic_quality_−ε1/ε2_at_633_nm": 0.21, "colour_CIELAB": {"L*": 84, "a*": 0, "b*": 0, "C*": 0}, "sunlight_absorbed_by_an_opaque_piece_percent": 32, "daylight_through_a_10_nm_film_percent": 14, "width_of_hyperbolic_range_eV": 0.0, "absorption_of_a_small_sphere_in_water_um2_per_um3": {"400 to 700 nm": 9.9, "700 to 1350 nm": 3.5}, "mean_interband_ε2_from_800_to_2500_nm": 58}, "structure": {"cell": {"a": 4.336, "b": 9.789, "c": 12.728}, "sites": [["Y", "2a", 0, 0, 0], ["Y", "4i", 0, 0, 0.3145], ["Al", "2d", 0.5, 0, 0.5], ["Al", "4h", 0, 0.2085, 0.5], ["Al", "8l", 0, 0.2757, 0.1339], ["Al", "8l", 0, 0.3683, 0.3347]], "relaxed_in": "r²SCAN", "starting_structure": "a calculated one from the Alexandria database"}, "ground_state": {"method": "r²SCAN", "program": "dft", "energy_above_hull_meV_per_atom": 35, "magnetic_order": "none"}, "notes_on_the_results": {"notes": ["The free electrons' plasma energy is 4.03 eV (4.3 along a, 3.8 along b and 4.0 along c). The plasmon is given for light polarised along a, where the crystal conducts best. With the transitions between bands, the lowest plasmon lies at 14.56 eV, where that polarisation's ε₁ rises through zero and ε₂, with the free electrons' part, is 0.09.", "For light polarised along a, the ε₂ of the transitions between bands is already over 1 at 0.3 eV, the lowest energy that is looked at, so no onset is given. A clear window, in which it stays under 1 just above the plasmon, is looked for only where the plasmon lies under 5 eV.", "At 633 nm, depending on the polarisation, it reflects 67% along a, 64% along b and 65% along c, a contrast of 3 points.", "The absorption of a small sphere of it in water has no strong, clear peak between 0.5 and 5 eV, but rises to 65 μm² per μm³ by 5 eV. The sphere's plasmon needs ε₁ near −3.5 and a small ε₂."]}, "run_times": {"this_property": ["r²SCAN single point with independent-particle optics (14 atoms, 288 k-points, 144-point k-mesh for the optics, 128 bands, k·p interpolation between the k-points): 29 s on 16 vCPUs (AMD EPYC)."]}}